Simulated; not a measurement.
{"formula": "BaPd5Si3", "space_group": "Cmcm", "property": "plasma frequency and Fermi velocity", "method": {"name": "r²SCAN", "program": "The DFT code and BoltzTraP2 26.3.1", "known_error": "In our tests on 28 metals, its plasma frequencies missed the measured ones by 13% in the median and were mostly too high, most of all in the magnets Fe and FeSn, at 1.7 and 2.6 times the measured."}, "notes": ["BoltzTraP2 interpolated the bands from 795 irreducible k-points. The sums over the Fermi surface are at 300 K, without spin–orbit coupling. The plasma frequency is Drude's, unscreened. All electrons are taken to have one mean free path λ, which isn't calculated. Correlations that make electrons heavier are left out."], "structure": {"cell": {"a": 3.93, "b": 12.706, "c": 12.847}, "sites": [["Ba", "4c", 0, 0.1591, 0.25], ["Pd", "4a", 0, 0, 0], ["Pd", "8f", 0, 0.2024, 0.5681], ["Pd", "8f", 0, 0.4463, 0.1449], ["Si", "4c", 0, 0.8894, 0.25], ["Si", "8f", 0, 0.3838, 0.5313]], "relaxed_in": "r²SCAN", "starting_structure": "a calculated one from the Alexandria database"}, "values": {"plasma_frequency_eV": 3.2, "rms_fermi_velocity_1e5_m_per_s": 4.42, "resistivity_times_mean_free_path_1e-16_ohm_m2": 22.5, "lowest_plasma_frequency_eV": 2.8, "highest_plasma_frequency_eV": 3.78, "resistivity_times_mean_free_path_along_best_axis_1e-16_ohm_m2": 17.2, "resistivity_times_mean_free_path_along_worst_axis_1e-16_ohm_m2": 29.2}, "ground_state": {"method": "r²SCAN", "program": "dft", "energy_above_hull_meV_per_atom": 0, "magnetic_order": "none"}, "notes_on_the_results": {"notes": ["The plasma frequency is 3.78 eV along a, 2.94 along c and 2.80 along b, with a root mean square of 3.20. On their own k-mesh, these sums have 0.36 states per eV and atom at the Fermi level.", "The resistivity times λ is 17.2 × 10⁻¹⁶ Ω m² along a, 24.5 along c and 29.2 along b, with a harmonic mean of 22.5."]}, "run_times": {"this_property": ["r²SCAN single point with band energies, 8 runs (18 atoms, 180 k-points): from 18 s (bands at 54 k-points) to 1.8 min (bands at 320 k-points) on 16 vCPUs, summing to 6.4 min.", "BoltzTraP2, band interpolation and Boltzmann transport, 4 runs (18 atoms, 8 bands): from 3 s (54 irreducible k-points) to 6 s (795 irreducible k-points) on 4 vCPUs, summing to 16 s.", "Together these used 1.7 vCPU-hours."]}}